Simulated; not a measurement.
{"formula": "CaCo2P2", "space_group": "P-3m1", "property": "band gap", "method": {"name": "HSE06, without phonons or spin–orbit coupling", "program": "dft", "known_error": "In our tests HSE06 closed several narrow gaps, of up to 0.3 eV, and an optical one of 0.75 eV. A zero can also be false where the real crystal has a lower symmetry."}, "notes": ["The remaining notes are on the crystal's structure and ground state.", "r²SCAN puts the magnetic metals Cr, Fe and Co too low in energy beside many of their compounds, so one that has been made can seem unstable, most of all where that element is among its competing phases."], "caution": "The crystal's structure or ground state is in some doubt; see the notes after the results.", "values": {"band_gap_eV": 0.0}, "structure": {"cell": {"a": 3.694, "c": 6.59}, "sites": [["Ca", "1a", 0, 0, 0], ["Co", "2d", "1/3", "2/3", 0.3748], ["P", "2d", "1/3", "2/3", 0.7031]], "relaxed_in": "r²SCAN", "starting_structure": "a calculated one from the Open Quantum Materials Database"}, "ground_state": {"method": "r²SCAN", "program": "dft", "energy_above_hull_meV_per_atom": 95, "band_gap_eV": 0.0, "magnetic_order": "none"}, "notes_on_the_results": {"notes": ["The remaining notes are on the crystal's structure and ground state.", "The crystal lies 95 meV per atom above another structure of this formula, one from the Materials Project in space group I4/mmm."]}, "run_times": {"this_property": ["HSE06 single point with band energies (5 atoms, 243 k-points, bands at 7 k-points): 30 s on 16 vCPUs (Intel Xeon)."]}}